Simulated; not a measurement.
{"series": "Scattering at the faces of Pt2Al3 (space group P-3m1), flat and bare", "what_changes": "the face", "about": "These values are gathered from the members' own records, and the series may have further members that aren't given here. A pair of members is compared in the methods that have both. The methods disagree on it if two put it in opposite orders, each by more than any stated margin, and it's otherwise too close to tell if one is within that margin. Signs are counted likewise. A percentage is null where the mean size is within the margin. Agreement between methods doesn't show that they're right.", "quantities": [{"quantity": "drift_lost", "methods_and_checks": ["Plane-wave PAW DFT in the DFT code gave the probabilities with which the face reflects each Bloch state at the Fermi level of a half-infinite crystal into each other one. Boltzmann's equation then gave what that costs a current along the face, with the crystal's own band velocities and one mean free path for all states. Nothing is fitted. Each face is flat, and was relaxed in r²SCAN in its smallest repeat. All methods share those structures. Faces and their endings were chosen by their geometry, and not by their energies. drift_lost is 0 for a face that keeps every electron's velocity along it, and 1 for a diffuse one, and it passes 1 where electrons are turned back. One minus it is the specularity that gives a thick film the same resistivity under Fuchs' boundary condition on this crystal's own Fermi surface. That isn't the one that the free-electron formula would fit, nor the share that keeps its wavevector. The added resistivity times the thickness is for one such face on a film that is much thicker than the mean free path, and doesn't depend on that path. Both are means over the current's directions in the face, unless one is named. A point defect's cross-section is the rise in drift_lost over the flat bare face's, times the area for each defect. The atoms are frozen. Left out are roughness on scales beyond the cell, any conduction by surface states or by a covering layer itself, collisions while an electron lingers at the face, and a thin film's own quantised bands. This method missed its lab check. The main method differed from 14 measured rises in resistivity of thin single-crystal films, of 6 elemental metals, by a factor of 1.8 on average (all too low), with a guessed roughness or cover and the other face diffuse. In the one magnet it was over fourfold too low. It differed from 12 measured effects of covering or roughening a face by a factor of 2.0 on average, and on differences between one metal's covers did hardly better than predicting none. Nearly all of those measurements are from one laboratory. No compound has a firm check. Earlier calculations of scattering at faces missed too. For adsorbates in eight small cells, a cutoff of 570 eV, a thicker slab and a denser self-consistent mesh each moved drift_lost by at most 1.5%, four times the summed k-points by at most 3% (but one bare face's by 7%), and a deeper and finer relaxation by at most 6%. Cells 1.5 times as wide moved it by at most 3% for four rough faces and by +13% for an oxidised one, and raised four lone adsorbates' cross-sections by 0 to 23%. A smearing of 0.2 eV can itself change a face's reflections. Quantum wave packets, in tight-binding models fitted to DFT, were run on wide unrelaxed films 4 to 10 nm thick, with a lifetime of 15 fs. Their rise over the bulk's resistivity was the following multiple of this model's for the same finite film: 1.07 to 1.4 for rough Cu(111) and Cu(100), 1.4 to 1.6 for rough Rh(111), 1.6 to 2.4 for rough Mo(100), 0.8 to 0.9 for flat Cu(111), 1.2 to 1.3 for flat Rh(111), and 1.6 to 1.9 for flat Mo(100). On flat Cu(100) they gave a rise of 2 to 4%, where this model gives under 0.5%."], "members": [{"member": "Pt2Al3(0001), ending in Al that lies 0.97 Å above the next layer, of Pt", "r²SCAN": 0.085, "PBEsol": 0.093, "LAK": 0.084, "PBEsol+SOC": 0.046}, {"member": "Pt2Al3(01-12)", "r²SCAN": 0.512, "PBEsol": 0.507, "LAK": 0.51, "PBEsol+SOC": 0.547}], "agreement": {"margin": 0.02, "all methods": {"on_each_member's_sign": {"agree": 2, "disagree": 0}, "on_each_pair's_order": {"agree": 1, "disagree": 0}}, "PBEsol against r²SCAN": {"on_each_member's_sign": {"agree": 2, "disagree": 0}, "on_each_pair's_order": {"agree": 1, "disagree": 0}, "mean_difference": 0.0015, "mean_absolute_difference_as_percent_of_the_mean_size": 2.2, "mean_absolute_difference_in_changes_between_members_as_percent_of_their_mean_size": 3.0}, "LAK against r²SCAN": {"on_each_member's_sign": {"agree": 2, "disagree": 0}, "on_each_pair's_order": {"agree": 1, "disagree": 0}, "mean_difference": -0.0015, "mean_absolute_difference_as_percent_of_the_mean_size": 0.5, "mean_absolute_difference_in_changes_between_members_as_percent_of_their_mean_size": 0.2}, "PBEsol+SOC against r²SCAN": {"on_each_member's_sign": {"agree": 2, "disagree": 0}, "on_each_pair's_order": {"agree": 1, "disagree": 0}, "mean_difference": -0.002, "mean_absolute_difference_as_percent_of_the_mean_size": 12.4, "mean_absolute_difference_in_changes_between_members_as_percent_of_their_mean_size": 17.3}}}, {"quantity": "one face's added resistivity times the film's thickness, in µΩ cm nm", "methods_and_checks": ["Plane-wave PAW DFT in the DFT code gave the probabilities with which the face reflects each Bloch state at the Fermi level of a half-infinite crystal into each other one. Boltzmann's equation then gave what that costs a current along the face, with the crystal's own band velocities and one mean free path for all states. Nothing is fitted. Each face is flat, and was relaxed in r²SCAN in its smallest repeat. All methods share those structures. Faces and their endings were chosen by their geometry, and not by their energies. drift_lost is 0 for a face that keeps every electron's velocity along it, and 1 for a diffuse one, and it passes 1 where electrons are turned back. One minus it is the specularity that gives a thick film the same resistivity under Fuchs' boundary condition on this crystal's own Fermi surface. That isn't the one that the free-electron formula would fit, nor the share that keeps its wavevector. The added resistivity times the thickness is for one such face on a film that is much thicker than the mean free path, and doesn't depend on that path. Both are means over the current's directions in the face, unless one is named. A point defect's cross-section is the rise in drift_lost over the flat bare face's, times the area for each defect. The atoms are frozen. Left out are roughness on scales beyond the cell, any conduction by surface states or by a covering layer itself, collisions while an electron lingers at the face, and a thin film's own quantised bands. This method missed its lab check. The main method differed from 14 measured rises in resistivity of thin single-crystal films, of 6 elemental metals, by a factor of 1.8 on average (all too low), with a guessed roughness or cover and the other face diffuse. In the one magnet it was over fourfold too low. It differed from 12 measured effects of covering or roughening a face by a factor of 2.0 on average, and on differences between one metal's covers did hardly better than predicting none. Nearly all of those measurements are from one laboratory. No compound has a firm check. Earlier calculations of scattering at faces missed too. For adsorbates in eight small cells, a cutoff of 570 eV, a thicker slab and a denser self-consistent mesh each moved drift_lost by at most 1.5%, four times the summed k-points by at most 3% (but one bare face's by 7%), and a deeper and finer relaxation by at most 6%. Cells 1.5 times as wide moved it by at most 3% for four rough faces and by +13% for an oxidised one, and raised four lone adsorbates' cross-sections by 0 to 23%. A smearing of 0.2 eV can itself change a face's reflections. Quantum wave packets, in tight-binding models fitted to DFT, were run on wide unrelaxed films 4 to 10 nm thick, with a lifetime of 15 fs. Their rise over the bulk's resistivity was the following multiple of this model's for the same finite film: 1.07 to 1.4 for rough Cu(111) and Cu(100), 1.4 to 1.6 for rough Rh(111), 1.6 to 2.4 for rough Mo(100), 0.8 to 0.9 for flat Cu(111), 1.2 to 1.3 for flat Rh(111), and 1.6 to 1.9 for flat Mo(100). On flat Cu(100) they gave a rise of 2 to 4%, where this model gives under 0.5%."], "members": [{"member": "Pt2Al3(0001), ending in Al that lies 0.97 Å above the next layer, of Pt", "r²SCAN": 1.79, "PBEsol": 1.96, "LAK": 1.74, "PBEsol+SOC": 0.95}, {"member": "Pt2Al3(01-12)", "r²SCAN": 14.8, "PBEsol": 14.48, "LAK": 14.87, "PBEsol+SOC": 16.32}], "agreement": {"margin": 0.3, "all methods": {"on_each_member's_sign": {"agree": 2, "disagree": 0}, "on_each_pair's_order": {"agree": 1, "disagree": 0}}, "PBEsol against r²SCAN": {"on_each_member's_sign": {"agree": 2, "disagree": 0}, "on_each_pair's_order": {"agree": 1, "disagree": 0}, "mean_difference": -0.075, "mean_absolute_difference_as_percent_of_the_mean_size": 3.0, "mean_absolute_difference_in_changes_between_members_as_percent_of_their_mean_size": 3.8}, "LAK against r²SCAN": {"on_each_member's_sign": {"agree": 2, "disagree": 0}, "on_each_pair's_order": {"agree": 1, "disagree": 0}, "mean_difference": 0.01, "mean_absolute_difference_as_percent_of_the_mean_size": 0.7, "mean_absolute_difference_in_changes_between_members_as_percent_of_their_mean_size": 0.9}, "PBEsol+SOC against r²SCAN": {"on_each_member's_sign": {"agree": 2, "disagree": 0}, "on_each_pair's_order": {"agree": 1, "disagree": 0}, "mean_difference": 0.34, "mean_absolute_difference_as_percent_of_the_mean_size": 14.2, "mean_absolute_difference_in_changes_between_members_as_percent_of_their_mean_size": 18.1}}}]}